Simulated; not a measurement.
{"formula": "BaZr(PO4)2", "space_group": "C2/m", "property": "Seebeck coefficient against doping and temperature", "of": {"carriers": "holes"}, "method": {"name": "Boltzmann equation at a constant relaxation time, on HSE06's bands with spin–orbit coupling, as our own script fitted them to its levels and r²SCAN's", "program": "The DFT code and BoltzTraP2 26.3.1"}, "notes": ["BoltzTraP2 interpolated the bands from 265 k-points that symmetry leaves distinct, and misses further points near the edges by about 1 meV.", "Each mass is that of one parabolic band with as many holes and the same conductivity or Seebeck coefficient.", "While one sign of carrier conducts, the coefficient depends on how the relaxation time changes with energy, and not on its length. The second set of values has scattering in proportion to the density of states, which in doped crystals missed measurements by more, nearly always falling short, and sometimes had the wrong sign.", "Doping only moves the Fermi level in the static crystal's bands, which is crude at 10²¹ per cm³. Phonon drag and polarons are left out, and whether the crystal can be so doped or so heated isn't calculated.", "The remaining notes are on the crystal's structure and ground state.", "The gap in r²SCAN is typically 20 to 30% too narrow, by our tests."], "caution": "Some of these results are doubtful; see the notes after them.", "values": {"net_doping_per_cm3": [1e+18, 1e+19, 1e+20, 1e+21], "seebeck_coefficient_microvolt_per_K": {"300 K": [721, 522, 324, 130], "600 K": [787, 589, 391, 196], "900 K": [832, 633, 435, 239]}, "seebeck_coefficient_with_scattering_by_density_of_states_microvolt_per_K": {"300 K": [697, 498, 302, 110], "600 K": [752, 554, 355, 156], "900 K": [790, 591, 393, 195]}, "seebeck_coefficient_by_axis_microvolt_per_K": {"best conducting": {"300 K": [718, 520, 322, 128], "600 K": [778, 579, 381, 184], "900 K": [816, 617, 419, 222]}, "second": {"300 K": [722, 523, 325, 127], "600 K": [782, 584, 386, 190], "900 K": [828, 630, 432, 237]}, "third": {"300 K": [799, 602, 409, 259], "600 K": [941, 743, 544, 341], "900 K": [942, 743, 544, 341]}}, "conductivity_over_relaxation_time_1e18_per_ohm_m_s": {"300 K": [0.0088, 0.088, 0.87, 8.2], "600 K": [0.007, 0.07, 0.69, 6.5], "900 K": [0.0054, 0.054, 0.54, 5.0]}, "conductivity_over_relaxation_time_by_axis_1e18_per_ohm_m_s": {"best conducting": {"300 K": [0.016, 0.16, 1.6, 15], "600 K": [0.012, 0.12, 1.2, 11], "900 K": [0.0087, 0.087, 0.87, 8.0]}, "second": {"300 K": [0.01, 0.1, 1.0, 9.6], "600 K": [0.0079, 0.079, 0.79, 7.2], "900 K": [0.006, 0.06, 0.59, 5.6]}, "third": {"300 K": [0.00041, 0.0041, 0.041, 0.48], "600 K": [0.001, 0.01, 0.1, 1.2], "900 K": [0.0014, 0.014, 0.14, 1.5]}}, "fermi_level_below_the_valence_band_top_eV": {"300 K": [-0.16, -0.1, -0.04, 0.04], "600 K": [-0.37, -0.25, -0.13, 0.0], "900 K": [-0.6, -0.43, -0.25, -0.06]}, "conductivity_mass_in_electron_masses": {"300 K": [3.2, 3.2, 3.2, 3.4], "600 K": [4.0, 4.0, 4.1, 4.4], "900 K": [5.2, 5.2, 5.3, 5.6]}, "seebeck_mass_in_electron_masses": {"300 K": [5.8, 5.8, 5.7, 5.0], "600 K": [4.9, 4.9, 4.8, 4.6], "900 K": [4.6, 4.6, 4.6, 4.5]}, "highest_power_factor_over_relaxation_time_1e10_W_per_m_K2_s": {"300 K": 15, "600 K": 25, "900 K": 29}, "doping_at_that_power_factor_per_cm3": {"300 K": 6e+20, "600 K": 1e+21, "900 K": 1e+21}, "seebeck_coefficient_at_that_power_factor_microvolt_per_K": {"300 K": 174, "600 K": 196, "900 K": 239}, "gap_of_these_bands_eV": 6.17}, "structure": {"cell": {"a": 8.564, "b": 5.334, "c": 7.911, "beta": 93.41}, "sites": [["Ba", "2a", 0, 0, 0], ["Zr", "2c", 0, 0, 0.5], ["P", "4i", 0.3638, 0, 0.7209], ["O", "4i", 0.2287, 0, 0.5846], ["O", "4i", 0.3125, 0, 0.9003], ["O", "8j", 0.0351, 0.2645, 0.3093]], "relaxed_in": "r²SCAN", "starting_structure": "a calculated one from the Materials Project"}, "ground_state": {"method": "r²SCAN", "program": "dft", "energy_above_hull_meV_per_atom": 0, "magnetic_order": "none"}, "notes_on_the_results": {"notes": ["The bands are r²SCAN's, corrected by a fit to HSE06's own levels at 57 k-points. Near the edges the fit misses a point that is left out of it by about 1 meV, on average.", "The bands have a gap of 6.17 eV, against a gap of 4.97 eV in r²SCAN with spin–orbit coupling.", "Within 0.3 eV of their top, the valence bands have maxima at the zone-boundary point k = (0, 0, 0.5) (one valley), at Γ (one valley, 0.14 eV lower), at the zone-boundary point k = (1, 0, 0) (one valley, 0.15 eV lower) and at Γ (one valley, 0.27 eV lower). Here k is in the reciprocal axes of the conventional cell. Valleys with a barrier of under 15 meV between them count as one.", "The values without an axis are for grains of all orientations side by side. In so low a symmetry the axes are the conductivity's principal ones, which are found anew at each doping and temperature. It can conduct under 5% as well along the third as it does at best, so the coefficient there is of little use.", "The highest power factor is sought among the dopings of 10¹⁷ to 10²¹ per cm³ that give the coefficient the carriers' own sign, and leave the Fermi level within 0.5 eV of the gap. At 600 and 900 K it is still rising at one of those limits."], "on_the_method": {"known_error": "In our only tests with gaps over 1 eV in r²SCAN, on three oxides and TiCoSb, whose gaps reach 2.2 eV, it fell short of all 14 measured coefficients, typically by a third."}}, "run_times": {"this_property": ["r²SCAN+SOC single point with band energies, 5 runs (12 atoms, 48 k-points): from 9 s (bands at 12 k-points) to 31 s (bands at 110 k-points) on 16 vCPUs (AMD EPYC), summing to 99 s.", "Gaussian-process model of a hybrid's correction to the bands, 3 runs: 1 to 2 s each on 4 vCPUs (AMD EPYC), summing to 5 s.", "HSE06+SOC single point with band energies, 2 runs (12 atoms, 24 k-points, light settings): 87 s (bands at 20 k-points) and 2.2 min (bands at 26 k-points) on 16 vCPUs (AMD EPYC).", "BoltzTraP2, band interpolation and Boltzmann transport (12 atoms, 9 bands, 265 irreducible k-points): 5 s on 4 vCPUs (AMD EPYC).", "BoltzTraP2, band interpolation and search for valleys (12 atoms, 9 bands, 265 irreducible k-points): 2 s on 4 vCPUs (AMD EPYC).", "Together these used 86 vCPU-minutes."]}}